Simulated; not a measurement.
{"step": "WHO2Cl* → WO2Cl* + H*", "face": "W(110)", "about": "Part of a network of reactions for the thermal atomic layer deposition of W on itself. The slab was cut from the crystal at rev-vdW-DF2's lattice (a = 3.172 Å), and is 6.7 Å thick, with its lowest 50% of atoms held. In rev-vdW-DF2's tests of this slab with Cl, CO and an adatom, a finer k-mesh than the energies' moved an energy of adsorption by up to 0.04 eV (2.1%), a wider cell (where the site was the same) by 0.010 eV (0.5%), and more held layers by 0.02 eV (0.8%), where the percentages are of those energies' mean size.", "method": "Plane-wave PAW DFT in our DFT code. rev-vdW-DF2 made the structures and vibrations, from starts that learned potentials proposed, and r²SCAN+rVV10, optB88-vdW and RPBE are single points on those structures. optB88-vdW is close kin to rev-vdW-DF2, so their agreement shows little, and RPBE has no dispersion, so it binds large fragments too weakly. A star marks what is adsorbed. Each fragment is alone in its cell on a clean face, where a film that grows is crowded and rough. Energies are electronic, with no zero-point energy unless they say so. The slab is W64, with its lowest 32 atoms held, in a cell of 1.14 nm² by 25 Å, with a dipole correction. Its k-mesh is 3×3 for structures and 3×3 for energies, which are extrapolated from a Gaussian smearing of 0.2 eV. Each energy had a search for lower electronic states. rev-vdW-DF2's also tested for a magnet, and the other methods have spin only where it found one. Wavenumbers are with the slab held still, so by the reduced mass the stretch of a bond to one of its atoms is too low, by up to about half where that atom is much the lighter. Reactants and products are each at their lowest found, and apart, from runs that aren't among those timed here. Atoms count as bonded within 1.22 times the sum of their covalent radii plus 0.1 Å, and hollows of different stacking aren't told apart.", "search": "The learned potential PET-MAD began 18 scans and 40 guesses with the bonds half made, and refined the lowest, which it also tried at 24 other places. Another learned potential climbed from 32 copies of the lowest tops. DFT tried 3 of the lowest paths, and a lower one may exist. Moves between sites and conformers are taken to be faster than the step. One calculator jumped between all these structures, which is the likely cause of any warning on its trajectory's energy.", "known_errors": ["Against 15 barriers of small molecules on Ru, Rh, Ir and NiAl, derived from measurements (three are those of functionals that match molecular beams, one of them RPBE), the mean absolute error was 0.41 eV (46% of the mean size) in rev-vdW-DF2, 0.50 (55%) in r²SCAN+rVV10, 0.35 (39%) in optB88-vdW and 0.16 (18%) in RPBE. On average rev-vdW-DF2 put the 7 from the gas 0.56 eV (77%) too low, the 5 splittings on the surface 0.29 eV (31%) too low and the 3 recombinations 0.28 eV (22%) too high. In rev-vdW-DF2, 29 differences between them of over 0.2 eV (0.87 on average) were 58% off, and 86% had the right sign. So rev-vdW-DF2 missed our pass mark (0.2 eV and 25%, with differences under 50% off and 85% right in sign). RPBE met it. Trends between faces are barely tested. No measured case had a halogen, a precursor or a large ligand, or was on Mo or a silicide.", "In all 26 whole reactions that were checked against tabulated enthalpies (of metal halides, carbonyls and RuO₄), all four methods put the way from the gaseous precursor to the film too far uphill, by a mean 1.6 to 1.9 eV a molecule (47% to 57% of the mean size). Their spread doesn't show this error, and how it's shared among the steps is unknown.", "A random 162 steps were searched again on PET-MAD alone, about three times as hard and from another seed. In rev-vdW-DF2 its top was over 0.1 eV lower (about 14% of a typical barrier) in 24, and that much higher in 11. Only 10 of the lower ones were converged saddles that lead to the products, and those were at most 0.5 eV lower.", "As a test of the program alone, VASP made r²SCAN+rVV10 single points on the same structures for 1099 steps of smaller fragments without spin. Its barriers differed from our DFT code's by a mean 0.004 eV (0.6% of their mean size), and by at most 0.03."], "outcome": "The top is a saddle that was converged on DFT's forces, with a negative curvature along its mode. DFT relaxations from its two sides gave the structures before and after it. Those could stop at 0.05 eV/Å, so either may be a shelf and no true minimum.", "top_above_the_reactants_eV": {"rev-vdW-DF2": 0.06, "r²SCAN+rVV10": -0.02, "optB88-vdW": 0.06, "RPBE": -0.1, "range": "0.16 eV, of values near zero (0.08 eV without RPBE)"}, "reaction_energy_eV": {"rev-vdW-DF2": -0.45, "r²SCAN+rVV10": -0.62, "optB88-vdW": -0.45, "RPBE": -0.57, "range": "0.17 eV, 33% of their mean size (0.17 eV without RPBE)", "signs": "agree"}, "rates": {"about": "By transition-state theory, at kT/h over the highest in free energy of the top and the two sides, with no tunnelling, diffusion or count of equivalent paths. Where two fragments meet, a constant is per site, and is to be multiplied by both coverages. The adsorbate's atoms vibrate harmonically on a rigid slab, with imaginary modes and those under 50 cm⁻¹ raised to that, which understates the entropy of what is loosely bound.", "°C": [200, 300, 400], "forward": {"rev-vdW-DF2_zero_point_change_to_the_top_eV": -0.03, "rev-vdW-DF2_prefactor_over_the_top_at_300_°C_per_s": "1.7e+13", "log10_rate_constant_per_s": {"rev-vdW-DF2": [12.8, 12.9, 13.0], "r²SCAN+rVV10": [13.0, 13.1, 13.1], "optB88-vdW": [12.8, 13.0, 13.0], "RPBE": [13.0, 13.1, 13.1], "range": [0.2, 0.2, 0.1], "range_without_RPBE": [0.2, 0.2, 0.1]}}, "backward": {"rev-vdW-DF2_zero_point_change_to_the_top_eV": -0.01, "rev-vdW-DF2_prefactor_over_the_top_at_300_°C_per_s": "6.6e+12", "log10_rate_constant_per_s": {"rev-vdW-DF2": [7.4, 8.4, 9.1], "r²SCAN+rVV10": [5.8, 7.0, 7.9], "optB88-vdW": [7.5, 8.4, 9.1], "RPBE": [6.3, 7.5, 8.3], "range": [1.7, 1.4, 1.2], "range_without_RPBE": [1.7, 1.4, 1.2]}}}, "in_rev-vdW-DF2": {"apart": {"WHO2Cl*": "W to 4 W; Cl to 1 W; H to 1 W; O to 1 W (×2)", "WO2Cl*": "W to 4 W; O to 1 W; O to 3 W", "H*": "H to 3 W"}, "along_the_path": {"before": {"eV_against_the_top_on_the_structures_mesh": -0.01, "parting_W1–H3_Å": 1.81, "bonded": "W to 4 W; H to 1 W; O to 2 W; O to 1 W"}, "top": {"eV_against_the_top_on_the_structures_mesh": 0.0, "parting_W1–H3_Å": 1.91, "bonded": "W to 4 W; H to 1 W; O to 2 W; O to 1 W"}, "after": {"eV_against_the_top_on_the_structures_mesh": -0.48, "parting_W1–H3_Å": 3.49, "bonded": "W to 4 W; H to 3 W; O to 3 W; O to 1 W"}}, "at_the_top": {"bonds_to_the_slab_Å": {"W1–W(s)": [2.54, 2.82, 2.87, 3.14], "H3–W(s)": [1.86], "O4–W(s)": [2.11, 2.17], "O5–W(s)": [2.0]}, "own_bonds_Å": {"W1–Cl2": 2.31, "W1–H3": 1.91, "W1–O4": 1.95, "W1–O5": 1.86}, "bader_charge_e": -1.4, "bader_charges_e": {"W1": 1.56, "Cl2": -0.52, "H3": -0.32, "O4": -1.12, "O5": -1.01}, "work_function_eV": {"clean": 5.02, "with_it": 5.32}, "d_band_centre_of_the_bonded_atoms_when_clean_eV": 0.0, "largest_move_of_a_slab_atom_Å": 0.19, "wavenumbers_cm-1": "148i 48 69 106 121 165 219 310 358 397 410 520 661 1005 1494", "structure_Å": "W1 0.00 0.00 2.10; Cl2 -0.32 1.06 4.12; H3 1.38 1.28 1.75; O4 -1.88 -0.22 1.65; O5 1.39 -1.23 2.17; W(s) -2.12 1.19 0.11; W(s) -1.19 -1.46 0.00; W(s) 0.70 1.30 0.03; W(s) 1.59 -1.44 0.19"}}, "notes": ["In RPBE the top lies below the reactants or the products, so the barrier is only the rise to the higher of those."], "run_times": ["a search for a fragment's poses with the learned potential PET-MAD (69 atoms): 507 s on 16 vCPUs (Intel Xeon).", "a search for a step's saddles with the learned potential PET-MAD (69 atoms): 816 s on 16 vCPUs (AMD EPYC).", "rev-vdW-DF2 search for a saddle and its ends in our DFT code, with the learned potential PET-MAD choosing the steps, 2 runs (69 atoms): 2,030 to 5,742 s each on 16 vCPUs (Intel Xeon).", "rev-vdW-DF2 relaxation of a slab in our DFT code (64 atoms): 78 s on 16 vCPUs (Intel Xeon).", "rev-vdW-DF2 single point on a slab in our DFT code, with a search for lower electronic states, 3 runs (64 to 69 atoms): 122 to 377 s each on 16 vCPUs (AMD EPYC, Intel Xeon).", "r²SCAN+rVV10 single point on a slab in our DFT code, with a search for lower electronic states, 2 runs (64 to 69 atoms): 151 to 249 s each on 16 vCPUs (AMD EPYC, Intel Xeon).", "optB88-vdW single point on a slab in our DFT code, with a search for lower electronic states, 2 runs (64 to 69 atoms): 45 to 74 s each on 16 vCPUs (AMD EPYC, Intel Xeon).", "RPBE single point on a slab in our DFT code, with a search for lower electronic states, 2 runs (64 to 69 atoms): 29 to 60 s each on 16 vCPUs (AMD EPYC).", "searches for saddles and their ends with a learned potential, and not DFT (69 atoms): 20 s on one shared H100.", "rev-vdW-DF2 force constants of an adsorbate by finite differences in our DFT code (69 atoms): 1,235 s on 16 vCPUs (AMD EPYC)."]}